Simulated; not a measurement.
{"material": "HfO2 with Gd on 12.5% of the cation sites and compensating vacancies on 3.12% of the O sites, stress-free", "series": ["Fluorite oxides with 4 Gd on cation sites and 2 anion vacancies, in a cell of 32 formula units, stress-free: the host changes", "HfO2 with 4 X on cation sites and 2 anion vacancies, in a cell of 32 formula units, stress-free: the element X changes", "HfO2 with 2n Gd on cation sites and n anion vacancies, in a cell of 32 formula units, stress-free: the number n changes"], "method": "Plane-wave PAW DFT in our DFT code, with static nuclei, in a neutral periodic cell of 32 formula units, Hf28Gd4O62. Structures were searched with the learned potential PET-MAD, which also proposed the steps, and relaxed on r²SCAN+rVV10's forces at the k-point (¼, ¼, ¼). Values in r²SCAN, PBEsol and LDA are each relaxed again in that functional, on its own lattice, and HSE06's are single points on the r²SCAN+rVV10 structures. Energies, gaps and charges are taken on four k-points that include Γ, after a search for lower electronic states, which also tries spin in the main method, and in the others if the gap is narrow. A gap is between the last filled and the first empty level there, a defect's included. The smooth cutoff is centred at 570 eV, or 510 eV in HSE06. The cell's edges are free and its angles held. The polar phase's long axis is a, its polar and spacer layers alternate along b, and its polar axis is c. Space groups are those of the pure oxides. The starting state was tested for a plateau by relaxing its atoms further, towards 0.001 eV/Å, and then its cell if they moved, and any fall of over 0.5 meV per formula unit was kept. The reversed states and any minimum on a route weren't tested so. The cations are in one fixed quasi-random arrangement. The 4f shell of Gd is held in the core. Coordinations are Hoppe's effective ones, with their weighted bond lengths. The dopants' and vacancies' sites aren't searched again in the reversed state, so it can differ in energy. Uniform reversal is a climbing elastic band on which the rows of anions along c are held in step, as is the ions' net shift along a and b. The atoms are otherwise free. A barrier is its top over the starting state. That top wasn't tested for a second unstable direction, so a lower way may lie beside it. The polarisation is half the charge that a reversal moves along c, by Berry phases. Those phases, and the images' and the reversed state's energies, are at (¼, ¼, ¼). The steepest slope is the field along c at which the band's own path would run downhill throughout. Nothing is relaxed in a field, so it only estimates the intrinsic coercive field. Real films switch by nuclei and moving walls, at lower fields. The free path holds no atoms, and its barrier depends on the cell's size. It was searched with PET-MAD, on which its way between the saddles rests. The other methods have only the saddle that is highest in the main one.", "known_errors": ["The checks against measurements give mean differences, for r²SCAN+rVV10 unless another method is named. Our marks were set beforehand. A value's is in brackets, and changes between compositions or stresses have to be within 50% of their size, with 80% going the right way.", "The polarisation by the tetragonal route, against spontaneous ones inferred from Y-doped HfO2 films: 12% off on 3 values (mark 20%). This met our marks.", "That polarisation, against √3 times the remanent one of (111) HfO2 films with Ce, Y or Zr: 2.1 times as large on 5 values (mark 20%); the changes are 46% off; 2 of 2 go the right way. This missed our marks. A remanent value counts only the part of a film that is polar and switches.", "The steepest slope of a uniform reversal's energy against its polarisation, on the route where it's least, against the coercive fields along c of (111) HfO2 films with Ce, Y or Zr: 7.7 times as large on 5 values (mark 50%). This missed our marks. Films switch by nuclei and moving walls.", "Barriers have no measured values. Other dopants weren't checked, nor the effects of vacancies or strain.", "VASP's r²SCAN+rVV10 differs by 4% on 22 barriers (of 74 meV per formula unit on average).", "In undoped crystals, on 24 barriers (of 106 meV per formula unit on average), the differences from the RPA are 5% for r²SCAN+rVV10, 7% for r²SCAN, 5% for PBEsol, 9% for LDA and 12% for HSE06.", "The free path is searched twice, the second time harder, and the lower sound one is kept. ", "Our DFT code warns that the Berry phases' mesh is coarse, but 2×2×4 k-points changed 15 polarisations by 0.3% at most.", "Another quasi-random arrangement of the dopants changed 48 uniform barriers by 11% on average, and 37 meV per formula unit at most."], "doubts": ["Some of these results are doubtful; see the notes after them."], "starting_state": {"r²SCAN+rVV10": {"a_b_c_A": [5.256, 5.065, 5.118], "volume_per_cation_site_A3": 34.06, "by_element": {"Gd": {"coordination": 6.8, "bond_A": 2.317, "bader_charge_e": 2.21}, "Hf": {"coordination": 6.5, "bond_A": 2.125, "bader_charge_e": 2.72}, "O": {"coordination": 3.3, "bond_A": 2.138, "bader_charge_e": -1.37}}, "mean_anion_shifts_from_fluorite_A": {"tetragonal_along_a": 0.311, "polar_along_c": 0.244, "antipolar_along_c": 0.242}}, "gap_eV": {"r²SCAN+rVV10": 4.24, "HSE06": 5.38}}, "uniform_reversal": {"by the tetragonal structure": {"motion": "The threefold oxygens go back through their fluorite sites, and the same layers end polar.", "barrier_meV_per_formula_unit": {"r²SCAN+rVV10": 43.4, "r²SCAN": 45.3, "PBEsol": 39.5, "HSE06": 40.7}, "polarisation_uC_per_cm2": {"r²SCAN+rVV10": 36.9, "r²SCAN": 36.0, "PBEsol": 37.3}, "steepest_slope_as_a_field_there_and_back_MV_per_cm": {"r²SCAN+rVV10": [9.8, 2.1], "r²SCAN": [10.5, 2.7], "PBEsol": [9.0, 2.0]}, "reversed_state's_energy_meV_per_formula_unit": {"r²SCAN+rVV10": 40.1, "r²SCAN": 40.1, "PBEsol": 36.4}, "r²SCAN+rVV10": {"band": "It began as a straight one by the undistorted tetragonal structure, since a band by way of the relaxed tetragonal minimum was higher.", "anions'_mean_travel_against_the_cations_A": 0.407, "effective_charge_of_an_anion_over_that_travel_e": -1.99, "images": {"charge_switched_uC_per_cm2": [0.0, 4.4, 9.5, 15.2, 20.8, 26.4, 33.3, 40.6, 47.8, 55.8, 63.1, 68.8, 73.9], "energy_meV_per_formula_unit": [0.0, 4.0, 13.9, 25.0, 31.9, 33.5, 31.3, 30.4, 34.6, 40.7, 43.2, 42.0, 40.1], "largest_force_left_eV_per_A": 0.07}}, "top": {"r²SCAN+rVV10": {"a_b_c_A": [5.216, 5.098, 5.104], "volume_per_cation_site_A3": 33.93, "by_element": {"Gd": {"coordination": 7.1, "bond_A": 2.317, "bader_charge_e": 2.21}, "Hf": {"coordination": 6.5, "bond_A": 2.129, "bader_charge_e": 2.73}, "O": {"coordination": 3.3, "bond_A": 2.145, "bader_charge_e": -1.38}}, "mean_anion_shifts_from_fluorite_A": {"tetragonal_along_a": 0.247, "polar_along_c": -0.1, "antipolar_along_c": -0.094}}, "gap_eV": {"r²SCAN+rVV10": 4.43, "HSE06": 5.56}}}, "with the layers changing roles": {"motion": "The spacer layers turn polar as the polar ones turn into spacers. Halfway is the Pbcn structure, or the tetragonal one where the antipolar shift vanishes.", "barrier_meV_per_formula_unit": {"r²SCAN+rVV10": 50.8, "r²SCAN": 50.0, "PBEsol": 47.5, "HSE06": 46.9}, "polarisation_uC_per_cm2": {"r²SCAN+rVV10": 42.9, "r²SCAN": 41.1, "PBEsol": 42.3, "LDA": 43.1}, "steepest_slope_as_a_field_there_and_back_MV_per_cm": {"r²SCAN+rVV10": [9.8, 2.6], "r²SCAN": [10.1, 2.6], "PBEsol": [9.1, 2.0], "LDA": [8.4, 2.2]}, "reversed_state's_energy_meV_per_formula_unit": {"r²SCAN+rVV10": 44.9, "r²SCAN": 43.5, "PBEsol": 43.8, "LDA": 47.0}, "antipolar_shift_near_halfway_A": {"r²SCAN+rVV10": 0.06, "r²SCAN": 0.07, "PBEsol": 0.04, "LDA": 0.04}, "r²SCAN+rVV10": {"anions'_mean_travel_against_the_cations_A": 0.48, "effective_charge_of_an_anion_over_that_travel_e": -1.96, "images": {"charge_switched_uC_per_cm2": [0.0, -0.1, 3.3, 8.4, 14.0, 22.7, 36.0, 57.2, 57.2, 59.7, 64.1, 69.2, 71.1, 79.8, 85.8], "energy_meV_per_formula_unit": [0.0, 0.2, 2.0, 10.2, 21.7, 34.9, 38.8, 48.5, 48.5, 49.7, 50.6, 50.7, 50.6, 47.3, 44.9], "largest_force_left_eV_per_A": 0.06}}, "top": {"r²SCAN+rVV10": {"a_b_c_A": [5.239, 5.104, 5.104], "volume_per_cation_site_A3": 34.12, "by_element": {"Gd": {"coordination": 6.8, "bond_A": 2.317, "bader_charge_e": 2.2}, "Hf": {"coordination": 6.4, "bond_A": 2.123, "bader_charge_e": 2.73}, "O": {"coordination": 3.3, "bond_A": 2.14, "bader_charge_e": -1.37}}, "mean_anion_shifts_from_fluorite_A": {"tetragonal_along_a": 0.276, "polar_along_c": -0.137, "antipolar_along_c": 0.147}}, "gap_eV": {"r²SCAN+rVV10": 4.34, "HSE06": 5.46}}}, "across the cation planes": {"motion": "The threefold oxygens go on through a plane of cations, by the Pbcm structure. That moves charge the opposite way to the other two routes.", "barrier_meV_per_formula_unit": {"r²SCAN+rVV10": 178.4, "r²SCAN": 187.2, "PBEsol": 174.4, "LDA": 174.8, "HSE06": 202.0}, "polarisation_uC_per_cm2": {"r²SCAN+rVV10": 69.3, "r²SCAN": 69.9, "PBEsol": 69.4, "LDA": 70.2}, "steepest_slope_as_a_field_there_and_back_MV_per_cm": {"r²SCAN+rVV10": [21.7, 32.0], "r²SCAN": [22.7, 31.0], "PBEsol": [22.5, 29.2], "LDA": [22.7, 29.6]}, "reversed_state's_energy_meV_per_formula_unit": {"r²SCAN+rVV10": 26.2, "r²SCAN": 26.9, "PBEsol": 24.1, "LDA": 24.2}, "r²SCAN+rVV10": {"anions'_mean_travel_against_the_cations_A": 0.754, "effective_charge_of_an_anion_over_that_travel_e": -2.02, "images": {"charge_switched_uC_per_cm2": [0.0, 7.5, 17.3, 30.9, 47.5, 66.1, 89.8, 109.8, 121.4, 130.6, 138.6], "energy_meV_per_formula_unit": [0.0, 10.5, 49.6, 108.7, 160.7, 178.3, 158.7, 124.4, 101.5, 43.1, 26.2], "largest_force_left_eV_per_A": 0.08}}, "top": {"r²SCAN+rVV10": {"a_b_c_A": [5.28, 5.008, 5.07], "volume_per_cation_site_A3": 33.52, "by_element": {"Gd": {"coordination": 6.6, "bond_A": 2.316, "bader_charge_e": 2.2}, "Hf": {"coordination": 6.2, "bond_A": 2.115, "bader_charge_e": 2.71}, "O": {"coordination": 3.1, "bond_A": 2.12, "bader_charge_e": -1.36}}, "mean_anion_shifts_from_fluorite_A": {"tetragonal_along_a": 0.344, "polar_along_c": 0.6, "antipolar_along_c": 0.598}}, "gap_eV": {"r²SCAN+rVV10": 3.77, "HSE06": 4.84}}}}, "easiest_uniform_route": {"r²SCAN+rVV10": "by the tetragonal structure", "r²SCAN": "by the tetragonal structure", "PBEsol": "by the tetragonal structure", "HSE06": "by the tetragonal structure"}, "lowest_free_path_found": {"search": "PET-MAD relaxed 14 paths, towards 3 reversed states. The one that was kept, by its r²SCAN+rVV10 top, began as the route by the tetragonal structure, taken as a moving front. It has 2 high summits in PET-MAD, of which r²SCAN+rVV10 refined 1.", "barrier_meV_per_formula_unit": {"r²SCAN+rVV10": 40.0, "HSE06": 37.2}, "r²SCAN+rVV10": {"barrier_eV_per_cell": 1.28, "barrier_over_the_lowest_uniform_one": 0.92, "rows_of_oxygen_at_the_top": {"under a fifth of the way": 0, "on their way": 1, "over four fifths of the way": 7}}, "top": {"r²SCAN+rVV10": {"a_b_c_A": [5.23, 5.093, 5.108], "volume_per_cation_site_A3": 34.01, "by_element": {"Gd": {"coordination": 6.9, "bond_A": 2.313, "bader_charge_e": 2.21}, "Hf": {"coordination": 6.5, "bond_A": 2.128, "bader_charge_e": 2.73}, "O": {"coordination": 3.3, "bond_A": 2.143, "bader_charge_e": -1.37}}, "mean_anion_shifts_from_fluorite_A": {"tetragonal_along_a": 0.266, "polar_along_c": -0.135, "antipolar_along_c": -0.127}}, "gap_eV": {"r²SCAN+rVV10": 4.45, "HSE06": 5.58}}}, "changes": {"from": "HfO2, stress-free", "the barrier to uniform reversal by the tetragonal structure, in meV per formula unit": {"r²SCAN+rVV10": -42.2, "r²SCAN": -39.3, "PBEsol": -40.3, "HSE06": -39.5, "methods_agree_on_the_sign": "yes among these, but there is no value in LDA"}, "the barrier to uniform reversal with the layers changing roles, in meV per formula unit": "Not compared, as the two cases' bands pass by different structures halfway.", "the barrier to uniform reversal across the cation planes, in meV per formula unit": {"r²SCAN+rVV10": 10.7, "r²SCAN": 5.2, "PBEsol": 3.9, "LDA": 8.6, "HSE06": 1.9, "methods_agree_on_the_sign": "too close to tell"}, "the barrier on the lowest free path found, in meV per formula unit": {"methods_agree_on_the_sign": "yes among these, but there is no value in r²SCAN, PBEsol and LDA", "note": "The two paths lead to different reversed states, by different routes, which the methods can rank differently."}, "the polarisation that reverses by the tetragonal structure, in μC/cm²": {"r²SCAN+rVV10": -17.0, "r²SCAN": -16.2, "PBEsol": -17.1, "methods_agree_on_the_sign": "yes among these, but there is no value in LDA"}, "the polarisation that reverses across the cation planes, in μC/cm²": {"r²SCAN+rVV10": 1.1, "r²SCAN": 0.6, "PBEsol": 1.7, "LDA": 2.8, "methods_agree_on_the_sign": "yes"}}, "r²SCAN+rVV10_structure_at_the_top_by_the_tetragonal_structure": {"cell_A": [[10.433, 0.0, 0.0], [0.0, 10.197, 0.0], [0.0, 0.0, 10.207]], "fractional_positions": {"Gd": "0.9871 0.0062 0.0214; 0.2523 0.5100 0.2760; 0.4982 0.4987 0.5157; 0.4956 0.7558 0.7666", "Hf": "0.9960 0.0038 0.5244; 0.0116 0.2519 0.2770; 0.0019 0.2587 0.7700; 0.9922 0.5113 0.0262; 0.9894 0.5072 0.5268; 0.0181 0.7500 0.2748; 0.0070 0.7395 0.7779; 0.2384 0.0055 0.2636; 0.2496 0.0003 0.7735; 0.2324 0.2420 0.0028; 0.2425 0.2429 0.5229; 0.2565 0.5078 0.7747; 0.2509 0.7569 0.0221; 0.2387 0.7409 0.5320; 0.4913 0.0099 0.0245; 0.4983 0.0166 0.5375; 0.5145 0.2352 0.2773; 0.4975 0.2553 0.7803; 0.5181 0.5067 0.0075; 0.5171 0.7346 0.2512; 0.7669 0.0107 0.2805; 0.7654 0.0069 0.7667; 0.7347 0.2467 0.0308; 0.7408 0.2477 0.5303; 0.7676 0.5140 0.2750; 0.7585 0.5108 0.7739; 0.7412 0.7638 0.0084; 0.7349 0.7479 0.5165", "O": "0.1387 0.1340 0.1457; 0.1064 0.1151 0.3921; 0.1467 0.1090 0.6394; 0.1097 0.1298 0.8867; 0.1106 0.3774 0.1267; 0.1563 0.3511 0.3849; 0.0866 0.3547 0.6186; 0.1547 0.3653 0.8699; 0.1434 0.6377 0.1418; 0.1107 0.6238 0.4050; 0.1318 0.6088 0.6516; 0.1123 0.6192 0.8986; 0.1125 0.8782 0.1440; 0.1735 0.8680 0.3899; 0.0855 0.8573 0.6313; 0.1483 0.8638 0.8823; 0.3847 0.1458 0.1447; 0.3628 0.0926 0.4024; 0.3956 0.1309 0.6573; 0.3505 0.1241 0.8959; 0.4006 0.3618 0.3662; 0.3392 0.3710 0.6452; 0.3963 0.3744 0.9108; 0.4067 0.6015 0.1412; 0.3714 0.6773 0.3902; 0.3698 0.6245 0.6428; 0.3584 0.6238 0.9016; 0.3590 0.8721 0.1752; 0.3414 0.8888 0.6307; 0.3836 0.8849 0.9111; 0.6382 0.1068 0.1525; 0.6151 0.1180 0.4069; 0.6400 0.1130 0.6517; 0.5943 0.1376 0.9093; 0.5741 0.3545 0.1290; 0.6683 0.3608 0.3766; 0.5985 0.3530 0.6421; 0.6548 0.3796 0.8891; 0.6547 0.6188 0.1370; 0.6232 0.6191 0.3816; 0.6487 0.6180 0.6410; 0.6203 0.6260 0.8916; 0.5807 0.8482 0.0991; 0.6483 0.8654 0.3551; 0.5875 0.8591 0.5994; 0.6503 0.8886 0.8720; 0.8803 0.1523 0.1533; 0.8632 0.1458 0.4015; 0.8964 0.1367 0.6463; 0.8456 0.1463 0.8906; 0.8346 0.4019 0.1151; 0.9200 0.4071 0.3643; 0.8416 0.3941 0.6230; 0.9137 0.4014 0.8695; 0.9027 0.6401 0.1507; 0.8657 0.6469 0.3961; 0.8898 0.6408 0.6455; 0.8622 0.6356 0.8985; 0.8287 0.8930 0.1275; 0.9228 0.9037 0.3624; 0.8316 0.9031 0.6038; 0.8948 0.8809 0.8626"}}, "notes_on_the_results": {"doubts": ["In LDA, the reversed state of the route by the tetragonal structure relaxed to a structure nearer to the tetragonal phase. It ended 0.27 Å rms from the pure tetragonal phase, with 1 atom over 0.7 Å from its sites, and 17% of the way to the monoclinic phase.", "r²SCAN+rVV10 found no saddle near the free path's top, which was only relaxed across PET-MAD's path, and wasn't relaxed in other functionals."]}, "run_times": ["tighter r²SCAN+rVV10 relaxations of the phases in our DFT code, 12 runs (94 atoms): 57 to 160 s each on 8 vCPUs (AMD EPYC, Intel Xeon).", "one route's r²SCAN+rVV10 relaxations and elastic bands in our DFT code, with starts and steps from PET-MAD, 4 runs (94 atoms): 869 to 2,620 s each on 8 vCPUs (AMD EPYC).", "a search for paths with PET-MAD, and its r²SCAN+rVV10 saddles in our DFT code, 2 runs (94 atoms): 1,191 to 1,657 s each on 16 vCPUs (AMD EPYC).", "r²SCAN+rVV10 single points in our DFT code, with a search for lower electronic states and Bader charges (94 atoms): 941 s on 16 vCPUs (AMD EPYC).", "the phases, bands and saddle relaxed again in r²SCAN, in our DFT code, with steps from PET-MAD (94 atoms): 2,893 s on 8 vCPUs (AMD EPYC).", "tighter r²SCAN relaxations of the phases in our DFT code (94 atoms): 434 s on 8 vCPUs (Intel Xeon).", "r²SCAN single points in our DFT code, with a search for lower electronic states (94 atoms): 384 s on 16 vCPUs (AMD EPYC).", "the phases, bands and saddle relaxed again in PBEsol, in our DFT code, with steps from PET-MAD (94 atoms): 1,265 s on 8 vCPUs (AMD EPYC).", "tighter PBEsol relaxations of the phases in our DFT code (94 atoms): 378 s on 8 vCPUs (Intel Xeon).", "PBEsol single points in our DFT code, with a search for lower electronic states (94 atoms): 274 s on 16 vCPUs (AMD EPYC).", "the phases, bands and saddle relaxed again in LDA, in our DFT code, with steps from PET-MAD (94 atoms): 1,108 s on 8 vCPUs (AMD EPYC).", "tighter LDA relaxations of the phases in our DFT code (94 atoms): 361 s on 8 vCPUs (Intel Xeon).", "LDA single points in our DFT code, with a search for lower electronic states (94 atoms): 182 s on 16 vCPUs (AMD EPYC).", "HSE06 single points in our DFT code, with a search for lower electronic states (94 atoms): 80 s on one H200.", "r²SCAN+rVV10 single points in our DFT code, with a search for lower electronic states and Berry phases (94 atoms): 1,043 s on 16 vCPUs (AMD EPYC).", "r²SCAN single points in our DFT code, with a search for lower electronic states and Berry phases (94 atoms): 1,281 s on 16 vCPUs (AMD EPYC).", "PBEsol single points in our DFT code, with a search for lower electronic states and Berry phases (94 atoms): 951 s on 16 vCPUs (AMD EPYC).", "LDA single points in our DFT code, with a search for lower electronic states and Berry phases (94 atoms): 604 s on 16 vCPUs (AMD EPYC).", "r²SCAN+rVV10 single points in our DFT code, with a search for lower electronic states, 2 runs (94 atoms): 94 to 107 s each on 16 vCPUs (AMD EPYC).", "HSE06 single points in our DFT code, with a search for lower electronic states, 2 runs (94 atoms): 15 to 16 s each on one H100."]}